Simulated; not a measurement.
{"formula": "Co2Mn0.75Ti0.25Sn", "space_group": "Fm-3m", "property": "random alloy", "of": {"alloy": "Co2Mn1-xTixSn", "x": 0.25}, "method": {"name": "r²SCAN on a special quasirandom cell of 64 atoms, at 0 K and without the entropy of mixing", "program": "The DFT code, and icet 4.0 for the arrangement", "known_error": "We have no test on such alloys, and in our tests on eight alloys of two metals, the mixing energy missed the measured or fitted one by 17 meV per atom on average, and by 48 in Cu–Au."}, "notes": ["In our tests on metals, r²SCAN made strong magnets' moments 14% too large on average, and gave moments to many that have no magnetic order, which can also shift a mixing energy.", "The cell holds only 4 Ti atoms, so it is a rough stand-in for a random alloy.", "The distances are means over each shared site's 8 nearest atoms.", "r²SCAN puts the magnetic metals Cr, Fe and Co too low in energy beside many of their compounds, so one that has been made can seem unstable, most of all where that element is among its competing phases. In our tests, the formation energies of CoSb, Co₂P, Zr₂Co, HfCo₂, FeGe, FeSi and Cr₃Si lay about 0.1 to 0.2 eV per atom above measured ones, but those of Pt's alloys with Cr or Fe (CrPt₃, FePt, FePt₃ and Fe₃Pt) lay about as far below. r²SCAN puts grey tin, the reference for Sn, about 0.1 eV per atom too far below white tin, the metal (against the real difference in Mehl et al., arXiv:2010.07168). So a metal's formation energy can be about 0.1 eV too high for each Sn atom, as our fit to measured intermetallics also finds, with a wide scatter. That changes its energy above the hull only where elemental Sn is a competing phase."], "structure": {"cell": {"a": 5.98}, "sites": [["Co", "8c", 0.25, 0.25, 0.25], [{"Mn": 0.75, "Ti": 0.25}, "4a", 0, 0, 0], ["Sn", "4b", 0.5, 0.5, 0.5]], "relaxed_in": "r²SCAN", "starting_structure": "one between the relaxed Co2MnSn and Co2TiSn, both begun in the structure of Co2MnSn, which is a measured one from the Crystallography Open Database"}, "values": {"mixing_energy_meV_per_atom": 0.8, "interaction_parameter_eV_per_shared_site": 0.016, "formation_energy_eV_per_atom": -0.192, "net_spin_moment_μB_per_atom": 1.07, "mean_sizes_of_spin_moments_in_atomic_spheres_μB": {"Co": 1.07, "Mn": 3.46, "Ti": 0.44}, "density_g_per_cm3": 9.0, "volume_Å3_per_atom": 13.37, "volume_above_vegards_law_percent": 0.1, "mean_nearest_neighbour_distances_Å": {"Co–Mn": 2.59, "Co–Ti": 2.58}}, "ground_state": {"method": "r²SCAN", "program": "dft", "energy_above_hull_meV_per_atom": 1}, "notes_on_the_results": {"notes": ["The mixing energy takes the end members on the cell's own k-points, and would be 0.6 meV per atom with them on their usual meshes. In our tests on small cells of metals, the k-points left errors of up to 4 meV per atom in the mixing energy.", "The cell's spins were started in the ferromagnetic order that was found for Co2MnSn, but any on Ti as they lie in Co2TiSn. No other start was tried, so a lower state may exist, and a real alloy's spins may be disordered. The mixing energy is taken from each end member's own lowest state, which for Co2TiSn is ferromagnetic.", "Of its spins, 4 of the 4 on Ti ended against the net moment, and none had turned over.", "The structure is the supercell's average, in Co2MnSn's symmetry, and the atoms lie up to 0.04 Å from its sites. A learned potential took the relaxation's first steps, and DFT finished it.", "The formation energy is relative to ferromagnetic fcc Co (lower in r²SCAN than its usual form), antiferromagnetic δ-Mn (lower in r²SCAN than its usual form), ω-Ti (lower in r²SCAN than its usual form) and grey Sn."]}, "run_times": {"this_property": ["r²SCAN single point, 10 runs (spin-polarised): from 4 s (4 atoms, 6×6×6 k-mesh) to 51 s (8 atoms, 864 k-points) on 4 vCPUs, summing to 3.0 min.", "r²SCAN relaxation, 4 runs (spin-polarised): from 6 s (4 atoms, 9×9×9 k-mesh, 4 steps) to 2.0 min (8 atoms, 392 k-points, 9 steps) on 4 vCPUs, summing to 2.9 min.", "r²SCAN relaxation (16 atoms, 200 k-points, spin-polarised, 5 steps): 18 s on 16 vCPUs (AMD EPYC).", "r²SCAN single point, 2 runs (spin-polarised, light settings): 29 s (4 atoms, 1,024 k-points) and 2.6 min (8 atoms, 512 k-points) on 4 vCPUs (Intel Xeon).", "r²SCAN single point with band energies (4 atoms, 16×16×16 k-mesh, bands at 145 k-points, spin-polarised): 16 s on 4 vCPUs (Intel Xeon 6975P-C).", "r²SCAN single point with density of states (4 atoms, 14×14×14 k-mesh, spin-polarised): 5 s on 16 vCPUs (AMD EPYC).", "r²SCAN+SOC single point with density of states (4 atoms, 14×14×14 k-mesh): 2.7 min on 4 vCPUs (AMD EPYC 9R45).", "The learned potential PET-OMat, first guess at the structure, which DFT may not use (4 atoms): 10 s on 4 vCPUs (AMD EPYC).", "r²SCAN single point, 11 runs: from 4 s (4 atoms, 6×6×6 k-mesh, spin-polarised) to 29 s (8 atoms, 768 k-points, spin-polarised) on 4 vCPUs (AMD EPYC), summing to 2.0 min.", "r²SCAN single point, 4 runs (spin-polarised): from 11 s (8 atoms, 864 k-points) to 11 min (64 atoms, 5×5×5 k-mesh) on 16 vCPUs (AMD EPYC), summing to 12 min.", "r²SCAN relaxation (4 atoms, 9×9×9 k-mesh, spin-polarised, 4 steps): 9 s on 4 vCPUs (AMD EPYC).", "r²SCAN relaxation, 6 runs (spin-polarised): from 10 s (4 atoms, 16×16×16 k-mesh, 4 steps) to 8.9 min (64 atoms, 4×4×4 k-mesh, 4 steps) on 16 vCPUs (AMD EPYC), summing to 10 min.", "r²SCAN single point with band energies, 3 runs (4 atoms, 16×16×16 k-mesh, spin-polarised): from 16 s (bands at 6 k-points) to 18 s (bands at 132 k-points) on 4 vCPUs (AMD EPYC), summing to 51 s.", "The learned potential PET-OMat, relaxations of the shaken end members, with the choice of their supercell (64 atoms): 26 s on 4 vCPUs (AMD EPYC).", "icet and the learned potential PET-OMat, search for a special quasirandom structure, and its relaxation to start DFT from (64 atoms): 26 s on 4 vCPUs (AMD EPYC).", "Together these used 7.0 vCPU-hours.", "Of these, the runs added for a random alloy's supercell (methods run: r²SCAN, a learned potential) used 6.8 vCPU-hours.", "A calculation may also rest on runs that weren't added for it.", "Its runs, timed or not, include those on its pure end members."]}}